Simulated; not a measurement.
{"film": "amorphous Ga–Zn oxide (Ga:Zn = 1:1)", "defect": "one H in an oxygen vacancy", "method": "Plane-wave PAW DFT in VASP 6.6.1, with the potentials In_d, Ga_d_GW, Zn, O and H, at 450 eV, in a periodic amorphous cell of about 72 metal atoms, made self-consistent at the one k-point (¼, ¼, ¼). Each run begins with a rough one in PBEsol, which in a charged cell gives a BRMIX warning, as it starts from neutral atoms. Every run is a single point at a structure that r²SCAN relaxed in our DFT code, in a cell that a learned potential had quenched. A defect's structure is a minimum from a search about one site. It needn't be the lowest there, nor its charge the stable one. The cell has one defect for about 100 O, and a uniform background cancels any charge. Its O are matched to the perfect film's by the least movement, which also names any vacant site, and a distance from the defect is from the nearest of that site and its H. r²SCAN and LAK are meta-GGAs, and HSE06 is a screened hybrid. A quadrupole coupling, as NMR sees it, is C_Q = eQV_zz/h, where V_zz is the largest principal value in size of the electric field gradient at the nucleus, with the atoms at rest and no spin. η is that tensor's asymmetry, from 0 to 1, and near 1 the sign of C_Q means little. Q is 2.85783 for ²H, −25.58 for ¹⁷O, 772 for ¹¹⁵In, 107 for ⁷¹Ga and 122 for ⁶⁷Zn, in mb (Pyykkö, Mol. Phys. 116, 1328, 2018), the last good to 8%. The cores are frozen, so their polarisation is left out. The atoms described are any H, any hydroxyl's O, the nearest metal to any H on metal and, where electrons are trapped, the nearby metal or pair of metals whose spheres gain most s electrons in r²SCAN. Beside an H, those must also match the metals that hold the electrons in our DFT code. If that leaves no O or no metal, the most changed one is added, which is that within 4 Å whose 1s level the defect moves most, up or down. In, Ga and Zn count as bonded to O within 2.65, 2.35 and 2.5 Å, and to H within 2.45, 2.2 and 2.25, and H to O within 1.3.", "film's_making": "The film is modelled by 8 cubic, periodic and stoichiometric cells of 162 atoms, with no surface and no hydrogen of their own. A learned potential cooled each from a melt, at 10 K/ps from 1,900 to 700 K, at no pressure. r²SCAN relaxed the cells to zero pressure, though a cube keeps a shear stress of about 1 GPa, and aged them: it put a vacancy (neutral, and +2) or a proton at each O, or a hydride beside each metal atom, relaxed, undid that and relaxed again, and kept any form that was over 0.04 eV lower with no O–O or metal–metal bond. A wider search can still find lower ones. A sputtered or ALD film isn't made so, and its structure may differ.", "known_errors": "Against PySCF's r²SCAN with all electrons in 11 small molecules, the gradients at In, Ga and Zn were on average 10 to 12% too small with the usual potentials, and 2 to 4% with semicore ones, which free the next s and p shells. With either they were about 4% too small at O, and 3% too large at H. In four cells of amorphous InGaZnO₄, semicore potentials raised In's by 10%, Ga's by 9% and Zn's by 4%. No value here is corrected for that. In five defects' cells with the usual potentials, a cutoff of 600 eV or four k-points moved an element's in r²SCAN by under 1% on average. No larger cell was tried, and no second code has repeated a film.", "lab_check": "Against seven measured couplings of Zn, Ga and O in crystalline oxides and hydroxides, r²SCAN's median miss was 20%, which misses our bar of 15%, LAK's 20% and HSE06's 18%. r²SCAN's were 20 to 26% too small at three Ga, 43% at the one Zn, and up to 17% too large at three O. With semicore potentials, which we tried afterwards, its median miss was 18%. We found none at In or H, or in a film.", "series": "Quadrupole couplings: single H atoms in oxygen vacancies in amorphous Ga–Zn oxide (Ga:Zn = 1:1)", "cell": {"name": "cell 1, site 138", "atoms_with_no_defect": "Ga36 Zn36 O90", "side_Å": 12.61, "film's_density_g/cm³": 5.17}, "charge": "−1", "hydrogen_is": "H on metal", "metals_about_the_vacant_site_in_the_perfect_film": "Ga2Zn2", "atoms_within_4_Å_of_the_defect_or_described_below,_by_their_numbers_in_this_cell,_xyz_in_Å": "the vacant site: -0.58 0.16 1.03; H 161: 0.00 0.00 0.00; Ga 23: 0.16 1.64 -0.29; Zn 63: -1.48 -0.78 -0.30; Ga 13: -2.10 0.30 2.47; Zn 65: -0.04 -0.87 2.91; O 117: -2.79 0.30 0.71; O 123: 1.38 1.97 1.06; O 126: 0.58 1.57 -2.15; O 114: -1.73 -0.38 -2.26; O 98: 2.85 -0.31 -0.30; O 100: -1.93 2.18 2.75; O 74: -1.81 -2.52 0.50; O 87: -1.29 2.66 -0.50; Zn 39: 2.53 0.33 1.68; Zn 64: 2.54 0.95 -1.79; O 99: 1.65 0.02 3.45; Ga 14: -0.68 0.77 -3.28; Zn 70: -2.12 3.27 1.15; O 135: 0.52 -2.77 2.59; O 75: 1.62 -2.17 -2.40; Ga 1: 3.07 -1.88 -1.28; O 136: -3.52 -0.20 3.48; Ga 18: -4.22 1.31 0.13", "about_this_form": ["A wider search in r²SCAN has since found a lower form at this site and charge.", "Its H is bonded as at charge +1, and metals nearby trap the two further electrons. Except in Ga-rich films with no In, such forms nearly always lie over their site's form at +1 in HSE06, even with the Fermi level at the conduction edge."], "nuclei": [{"nucleus": "²H of atom 161", "is": "an H on metal", "neighbours_(and_how_many_O_each_metal_has)": "Ga at 1.67 Å (3 O), Zn at 1.70 Å (3 O); nearest O at 2.62 and 2.72 Å", "C_Q_MHz": {"r²SCAN": 0.065, "LAK": 0.067, "HSE06": 0.067}, "η": {"r²SCAN": 0.45, "LAK": 0.45, "HSE06": 0.46}}, {"nucleus": "¹⁷O of atom 136", "is": "the most changed O within 4 Å", "neighbours_(and_how_many_O_each_metal_has)": "Ga at 1.78 Å (4 O), Ga at 1.82 Å (3 O)", "from_the_defect_Å": 3.84, "in_the_perfect_film": "Ga at 1.84 Å (4 O), Ga at 1.85 Å (4 O), Zn at 1.98 Å (4 O)", "moved_from_there_Å": 1.69, "in_the_perfect_film_in_r²SCAN": {"C_Q_MHz": 5.73, "η": 0.52}, "C_Q_MHz": {"r²SCAN": 4.61, "LAK": 4.26, "HSE06": 4.81}, "η": {"r²SCAN": 0.53, "LAK": 0.53, "HSE06": 0.56}}, {"nucleus": "⁷¹Ga of atom 23", "is": "the nearest metal to an H on metal", "neighbours": "O at 1.78, 1.84 and 1.91 Å; H at 1.67 Å; nearest metal Zn at 2.90 Å", "from_the_defect_Å": 1.67, "in_the_perfect_film": "O at 1.81, 1.83, 1.87 and 1.92 Å; nearest metal Zn at 3.03 Å", "moved_from_there_Å": 0.27, "in_the_perfect_film_in_r²SCAN": {"C_Q_MHz": -19.9, "η": 0.38}, "C_Q_MHz": {"r²SCAN": 21.8, "LAK": 21.8, "HSE06": -22.7}, "η": {"r²SCAN": 0.99, "LAK": 0.99, "HSE06": 0.99}}, {"nucleus": "⁶⁷Zn of atom 65", "is": "a metal with a share of the trapped electrons", "neighbours": "O at 1.99 and 2.01 Å; nearest metal Ga at 2.41 Å", "from_the_defect_Å": 2.21, "in_the_perfect_film": "O at 1.94, 1.94, 1.98 and 2.21 Å; nearest metal Ga at 2.79 Å", "moved_from_there_Å": 0.08, "s_electrons_gained_in_r²SCAN": 0.17, "in_the_perfect_film_in_r²SCAN": {"C_Q_MHz": 29.2, "η": 0.02}, "C_Q_MHz": {"r²SCAN": 46.0, "LAK": 46.7, "HSE06": 46.4}, "η": {"r²SCAN": 0.46, "LAK": 0.46, "HSE06": 0.5}}, {"nucleus": "⁷¹Ga of atom 13", "is": "a metal with a share of the trapped electrons", "neighbours": "O at 1.82, 1.89 and 1.90 Å; nearest metal Zn at 2.41 Å", "from_the_defect_Å": 2.09, "in_the_perfect_film": "O at 1.81, 1.81, 1.84 and 1.96 Å; nearest metal Zn at 2.79 Å", "moved_from_there_Å": 0.56, "s_electrons_gained_in_r²SCAN": 0.07, "in_the_perfect_film_in_r²SCAN": {"C_Q_MHz": 24.6, "η": 0.72}, "C_Q_MHz": {"r²SCAN": -15.7, "LAK": -16.6, "HSE06": -16.7}, "η": {"r²SCAN": 0.93, "LAK": 0.89, "HSE06": 0.89}}], "other_atoms_within_4_Å": {"columns": "the atom (and its neighbours), its distance from the defect in Å, C_Q in MHz in the perfect film in r²SCAN, the same here in r²SCAN, LAK and HSE06, and η here in r²SCAN", "rows": ["Zn 63 (3 O and 1 H, was 4 O) 1.70 26.1 13.7 13.6 13.8 0.90", "O 117 (Ga2Zn) 2.24 4.68 5.53 5.15 5.69 0.69", "O 123 (Ga2Zn) 2.62 6.08 5.89 5.53 6.09 0.82", "O 126 (Ga3Zn, was Ga2Zn) 2.72 -5.19 -3.94 -3.80 -4.08 0.38", "O 114 (Ga2Zn) 2.87 6.06 5.97 5.59 6.16 0.86", "O 98 (Ga2Zn2) 2.89 -3.47 -3.25 -3.08 -3.34 0.98", "O 100 (Ga2Zn) 2.97 4.98 5.22 4.78 5.45 0.35", "O 74 (GaZn2) 2.99 5.72 6.23 5.84 6.39 0.15", "O 87 (GaZn2) 2.99 -4.60 -4.76 -4.59 -4.86 0.90", "Zn 39 (5 O) 3.05 15.8 -15.8 -16.2 -16.5 0.84", "Zn 64 (5 O) 3.25 13.8 -15.6 -15.9 -16.2 0.59", "O 99 (Zn4) 3.29 1.50 -1.52 -1.46 -1.56 0.41", "Ga 14 (4 O) 3.44 20.2 16.0 16.0 16.7 0.51", "Zn 70 (4 O) 3.47 -18.1 -12.3 -12.4 -12.8 0.80", "O 135 (GaZn3) 3.49 -1.87 -2.12 -2.15 -2.20 0.77", "O 75 (Ga2Zn) 3.62 -5.05 -4.97 -4.67 -5.18 0.68", "Ga 1 (4 O) 3.82 7.3 6.5 6.5 6.7 0.70", "Ga 18 (4 O) 3.92 11.9 14.8 14.8 15.5 0.59"]}, "run_times": ["r²SCAN ground state, with core levels and field gradients, in VASP, 2 runs (162 atoms): 632 to 800 s each on 16 vCPUs (AMD EPYC).", "LAK ground state, with core levels and field gradients, in VASP (162 atoms): 549 s on 16 vCPUs (AMD EPYC).", "HSE06 ground state, with core levels and field gradients, in VASP (162 atoms): 3,328 s on 16 vCPUs (AMD EPYC)."]}